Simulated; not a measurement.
{"formula": "RhRuO4", "space_group": "I4_1md", "property": "plasma frequency and Fermi velocity", "method": {"name": "r²SCAN", "program": "The DFT code and BoltzTraP2 26.3.1", "known_error": "In our tests on 28 metals, its plasma frequencies missed the measured ones by 13% in the median and were mostly too high, most of all in the magnets Fe and FeSn, at 1.7 and 2.6 times the measured."}, "notes": ["BoltzTraP2 interpolated the bands from 280 irreducible k-points. The sums over the Fermi surface are at 300 K, without spin–orbit coupling. The plasma frequency is Drude's, unscreened. All electrons are taken to have one mean free path λ, which isn't calculated. Correlations that make electrons heavier are left out.", "These are the figures of the magnetic order that is given, and can change much with that order.", "The remaining notes are on the crystal's structure and ground state.", "Without a U, r²SCAN can turn an insulating oxide or halide with moments into a metal.", "r²SCAN can give a metal moments that are too large, or that the real one lacks, and can choose the wrong order."], "caution": "The crystal's structure or ground state is in some doubt; see the notes after the results.", "structure": {"cell": {"a": 6.355, "c": 6.189}, "sites": [["Rh", "4a", 0, 0, 0], ["Ru", "4a", 0, 0, 0.4993], ["O", "8b", 0, 0.192, 0.2526], ["O", "8b", 0, 0.195, 0.7466]], "relaxed_in": "r²SCAN", "starting_structure": "a calculated one from the Alexandria database"}, "values": {"plasma_frequency_eV": 2.24, "rms_fermi_velocity_1e5_m_per_s": 2.29, "resistivity_times_mean_free_path_1e-16_ohm_m2": 25.4, "lowest_plasma_frequency_eV": 1.71, "highest_plasma_frequency_eV": 2.46, "resistivity_times_mean_free_path_along_best_axis_1e-16_ohm_m2": 22.9, "resistivity_times_mean_free_path_along_worst_axis_1e-16_ohm_m2": 32.7}, "ground_state": {"method": "r²SCAN", "program": "dft", "energy_above_hull_meV_per_atom": 7, "magnetic_order": "antiferromagnetic"}, "notes_on_the_results": {"notes": ["The plasma frequency is 2.46 eV in the ab plane and 1.71 along c, with a root mean square of 2.24. On their own k-mesh, these sums have 0.38 states per eV and atom at the Fermi level.", "The resistivity times λ is 22.9 × 10⁻¹⁶ Ω m² in the ab plane and 32.7 along c, with a harmonic mean of 25.4.", "The remaining notes are on the crystal's structure and ground state.", "The crystal lies 7 meV per atom above another structure of this formula, one from OQMD in space group Cmmm.", "The ground state leaves out spin–orbit coupling, which is strong on Ru, and can change or remove the moments, and with them the order and any gap."]}, "run_times": {"this_property": ["r²SCAN single point with band energies, 3 runs (12 atoms, 9×9×9 k-mesh, spin-polarised): from 28 s (bands at 102 k-points) to 58 s (bands at 320 k-points) on 16 vCPUs (AMD EPYC), summing to 2.1 min.", "BoltzTraP2, band interpolation and Boltzmann transport, 2 runs (12 atoms, 10 bands): 5 s (102 irreducible k-points) and 6 s (280 irreducible k-points) on 4 vCPUs (AMD EPYC).", "Together these used 34 vCPU-minutes."]}}